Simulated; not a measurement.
{"formula": "C28H24N2S2", "space_group": "P-1", "property": "electric field gradients and quadrupole couplings", "method": {"name": "r²SCAN+rVV10", "program": "dft", "known_error": "In our tests on 74 crystals, 83 quadrupole couplings of various elements lay typically 10% from the measured ones, and within 25% four times in five, though small ones can be far off."}, "notes": ["The gradients are for atoms at rest. Vzz is the tensor's principal value of largest size. A coupling is the size of eQVzz/h, for the isotope's tabulated quadrupole moment Q (Stone, IAEA, INDC(NDS)-0833, 2021). A site's number counts its element's sites in the structure's order.", "Our tests had no ²H, and no ¹⁴N in a molecule. Where water or a CH₃, NH₃ or NH₄ group turns, a measured coupling is an average, and can be far smaller.", "The remaining notes are on the crystal's structure and ground state.", "In a crystal of molecules, the gap in r²SCAN+rVV10 was typically 35 to 45% narrower than by G₀W₀ in our tests."], "values": {"sites": {"C1": {"Vzz_1e21_V_per_m2": 2.38, "asymmetry": 0.25}, "C2": {"Vzz_1e21_V_per_m2": 3.28, "asymmetry": 0.08}, "C3": {"Vzz_1e21_V_per_m2": -2.52, "asymmetry": 0.49}, "C4": {"Vzz_1e21_V_per_m2": 2.92, "asymmetry": 0.05}, "C5": {"Vzz_1e21_V_per_m2": 2.8, "asymmetry": 0.23}, "C6": {"Vzz_1e21_V_per_m2": 1.93, "asymmetry": 0.32}, "C7": {"Vzz_1e21_V_per_m2": 2.65, "asymmetry": 0.3}, "C8": {"Vzz_1e21_V_per_m2": 3.07, "asymmetry": 0.09}, "C9": {"Vzz_1e21_V_per_m2": 3.18, "asymmetry": 0.2}, "C10": {"Vzz_1e21_V_per_m2": 2.37, "asymmetry": 0.75}, "C11": {"Vzz_1e21_V_per_m2": 3.36, "asymmetry": 0.23}, "C12": {"Vzz_1e21_V_per_m2": 2.91, "asymmetry": 0.15}, "C13": {"Vzz_1e21_V_per_m2": 2.74, "asymmetry": 0.17}, "C14": {"Vzz_1e21_V_per_m2": 2.83, "asymmetry": 0.22}, "H1": {"Vzz_1e21_V_per_m2": 2.83, "asymmetry": 0.05, "isotope": "2H", "quadrupole_coupling_size_MHz": 0.195, "highest_NQR_line_MHz": 0.149}, "H2": {"Vzz_1e21_V_per_m2": 2.91, "asymmetry": 0.08, "isotope": "2H", "quadrupole_coupling_size_MHz": 0.201, "highest_NQR_line_MHz": 0.154}, "H3": {"Vzz_1e21_V_per_m2": 2.87, "asymmetry": 0.07, "isotope": "2H", "quadrupole_coupling_size_MHz": 0.198, "highest_NQR_line_MHz": 0.152}, "H4": {"Vzz_1e21_V_per_m2": 2.83, "asymmetry": 0.07, "isotope": "2H", "quadrupole_coupling_size_MHz": 0.196, "highest_NQR_line_MHz": 0.15}, "H5": {"Vzz_1e21_V_per_m2": 2.89, "asymmetry": 0.06, "isotope": "2H", "quadrupole_coupling_size_MHz": 0.2, "highest_NQR_line_MHz": 0.153}, "H6": {"Vzz_1e21_V_per_m2": 2.73, "asymmetry": 0.01, "isotope": "2H", "quadrupole_coupling_size_MHz": 0.189, "highest_NQR_line_MHz": 0.142}, "H7": {"Vzz_1e21_V_per_m2": 2.67, "asymmetry": 0.06, "isotope": "2H", "quadrupole_coupling_size_MHz": 0.184, "highest_NQR_line_MHz": 0.141}, "H8": {"Vzz_1e21_V_per_m2": 2.7, "asymmetry": 0.0, "isotope": "2H", "quadrupole_coupling_size_MHz": 0.187, "highest_NQR_line_MHz": 0.14}, "H9": {"Vzz_1e21_V_per_m2": 2.86, "asymmetry": 0.04, "isotope": "2H", "quadrupole_coupling_size_MHz": 0.198, "highest_NQR_line_MHz": 0.15}, "H10": {"Vzz_1e21_V_per_m2": 2.89, "asymmetry": 0.06, "isotope": "2H", "quadrupole_coupling_size_MHz": 0.199, "highest_NQR_line_MHz": 0.153}, "H11": {"Vzz_1e21_V_per_m2": 2.85, "asymmetry": 0.07, "isotope": "2H", "quadrupole_coupling_size_MHz": 0.197, "highest_NQR_line_MHz": 0.151}, "H12": {"Vzz_1e21_V_per_m2": 2.88, "asymmetry": 0.06, "isotope": "2H", "quadrupole_coupling_size_MHz": 0.199, "highest_NQR_line_MHz": 0.152}, "N": {"Vzz_1e21_V_per_m2": -9.97, "asymmetry": 0.12, "Vzz_axis": "at 41° to its shortest bond (to C)", "isotope": "14N", "quadrupole_coupling_size_MHz": 4.93, "highest_NQR_line_MHz": 3.84}, "S": {"Vzz_1e21_V_per_m2": -23.2, "asymmetry": 0.8, "isotope": "33S", "quadrupole_coupling_size_MHz": 38.9, "highest_NQR_line_MHz": 21.4}}}, "structure": {"cell": {"a": 7.12, "b": 7.722, "c": 11.433, "alpha": 90.65, "beta": 95.45, "gamma": 117.97}, "sites": [["C", "2i", 0.0329, 0.3134, 0.2918], ["C", "2i", 0.0184, 0.857, 0.6501], ["C", "2i", 0.0645, 0.5708, 0.6867], ["C", "2i", 0.1671, 0.9151, 0.5684], ["C", "2i", 0.2162, 0.8885, -0.0061], ["C", "2i", 0.2116, 0.6259, 0.6019], ["C", "2i", 0.2304, 0.705, 0.1712], ["C", "2i", 0.2457, 0.0599, 0.9421], ["C", "2i", 0.2593, 0.7982, 0.5439], ["C", "2i", 0.2771, 0.8924, 0.1137], ["C", "2i", 0.3104, 0.5066, 0.5735], ["C", "2i", 0.3376, 0.2369, 0.0094], ["C", "2i", 0.3713, 0.0707, 0.1808], ["C", "2i", 0.4034, 0.2426, 0.1287], ["H", "2i", 0.0576, 0.0544, 0.3304], ["H", "2i", 0.1467, 0.3532, 0.2278], ["H", "2i", 0.1467, 0.7506, 0.9409], ["H", "2i", 0.2104, 0.0499, 0.5243], ["H", "2i", 0.1961, 0.0554, 0.8491], ["H", "2i", 0.2112, 0.5908, 0.1067], ["H", "2i", 0.2479, 0.359, 0.6053], ["H", "2i", 0.3536, 0.7247, 0.2427], ["H", "2i", 0.3703, 0.8362, 0.4783], ["H", "2i", 0.3554, 0.3688, 0.9685], ["H", "2i", 0.4209, 0.0745, 0.274], ["H", "2i", 0.4798, 0.381, 0.1814], ["N", "2i", 0.4676, 0.5694, 0.5102], ["S", "2i", 0.0205, 0.3644, 0.7665]], "relaxed_in": "r²SCAN+rVV10", "starting_structure": "a measured one from the Crystallography Open Database"}, "ground_state": {"method": "r²SCAN+rVV10", "program": "dft", "energy_above_hull_meV_per_atom": 201, "magnetic_order": "none"}, "notes_on_the_results": {"notes": ["By Löwdin's projections, N's p orbital along the axis of Vzz holds 1.56 electrons, and the two across it 1.09 each on average. These counts move charge from anions to cations, so they compare only between sites with like neighbours, and to about 0.03 electron. In our tests such counts followed large changes of a gradient, but not always those of about 10%.", "The remaining notes are on the crystal's structure and ground state.", "Its volume ends 7% smaller than in the measured structure from which it began. The calculation leaves out thermal and zero-point expansion."]}, "run_times": {"this_property": ["r²SCAN+rVV10 single point with electric field gradients (56 atoms, 80 k-points): 23 s on 16 vCPUs (AMD EPYC).", "r²SCAN+rVV10 single point (56 atoms, 80 k-points): 36 s on 16 vCPUs (AMD EPYC).", "Together these used 16 vCPU-minutes."]}}